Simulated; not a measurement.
{"step": "Si–Si + H₂O → Si–OH + H–Si", "site": "a vacancy of O", "place": "5.6 Å into the amorphous SiO₂ from interface 2, the C face, (000-1), of 4H-SiC under SiO₂", "stack": "SiO₂ on the polar faces of 4H-SiC", "series": ["the reactions of one O vacancy (at O270, a vacancy of O) in a stack of SiO₂ on the polar faces of 4H-SiC, by the reagent", "the step Si–Si + H₂O → Si–OH + H–Si, at the O vacancy of amorphous SiO₂ in a stack of SiO₂ on the polar faces of 4H-SiC, by its depth at interface 2, the C face, (000-1), of 4H-SiC under SiO₂"], "model": "The clean cell has 282 atoms and is 11.1 × 11.1 Å in the plane. It repeats 15 Å of 4H-SiC and 11 Å of amorphous SiO₂, with no vacuum. In the plane the 4H-SiC has r²SCAN's lattice constant (a = 3.078 Å). The film is one small, fully bonded network of about 2.2 g/cm³, which stands in for the glass. Interface 1 has 11 Si–O bonds to the film, with one C adatom on three Si. Interface 2 has eight C–Si and three C–O bonds to the film. The cell is one of 48 networks that were annealed by switching bonds under a model of springs, with eight H atoms on chosen sorts of site. The learned potential PET-MAD relaxed the lowest, and r²SCAN chose among eight for a low energy, a clean gap, a small field in the channel and a usual density. The cell was aged until 47 anneals and pushes with PET-MAD proposed nothing that r²SCAN put 0.01 eV lower. r²SCAN then relaxed its atoms and its period. A real interface has many local structures, and this is only one.", "method": "Plane-wave PAW DFT in our DFT code, with waves that fade out about a cutoff of 510 eV and end at 561, the one k-point (¼, ¼, ¼) and 0.01 eV of Gaussian smearing. A model of springs sketched routes for this step, with its possible partners and the sides from which they meet. A learned potential followed those, and proposed 4 routes. The meta-GGA r²SCAN took a single point at each one's top, and relaxed the ends of each, with all atoms free in a fixed lattice. It ran a climbing-image nudged elastic band of five inner images on 2 of them, and the one with about the lowest top is given, with a preference for the named bonds and for low ends. The screened hybrid HSE06 then relaxed that route's ends and band again. The values in the double range-separated hybrid HISS are single points on HSE06's structures. The values in r²SCAN+rVV10 and the GGA RPBE are single points on r²SCAN's structures. The periodic images of each stage's fitted dipole are removed by this study's own model of layered dielectrics. Every functional's start, top and end were solved with a search for lower electronic states. This is one step at one site of one model, and another mechanism can be lower. The energies have no vibrations, tunnelling or temperature.", "known_errors": "Against 10 measured activation energies of H₂'s reaction with dangling bonds and of the H's loss, with zero-point terms, HSE06 was 0.35 eV off on average (16% of their size). That missed our marks, but beat predicting no change between like cases. The others' mean misses were: HISS 0.36 eV (17%), r²SCAN 0.39 eV (18%). At the Si and Ge of a channel, its barriers counted from H₂ in the gas were on average 0.33 eV too low (21%), and its energies to free an H atom 0.48 eV too high (18%). Some of the measured barriers count from H₂ dissolved in the oxide, which could move that first error by 0.1 eV (6%) either way. Those are all in Si, SiGe, SiC or SiO₂, and no other material's, passivant's or step's energy was checked. In 162 cases drawn at random, a wider search from another seed found a top over 0.1 eV lower in r²SCAN for 11, by up to 1.05 eV (65% of its barrier). In 124 cases, VASP's r²SCAN barrier on the same structures differed by 0.01 eV on average (0.9%). A site alone was relaxed once from the clean stack's structure, with no search for lower forms. ", "notes": ["In HSE06 and r²SCAN the program warned that an end may lie above its minimum, which would make the barrier from it too low."], "conventions": "The reaction energy is the end's less the start's. Each is this route's own local minimum, with the reactants or the products side by side, and their lowest form can lie well under it. Atoms keep their numbers in the clean stack, but for added ones and the site's own H, which follow those, and z runs across the layers. Each near atom is given in one periodic image, so a bond may cross the cell's edge. An IAO charge is an atom's charge in our DFT code's intrinsic atomic orbitals.", "bonds_in_HSE06": {"broken": ["Si203–Si216", "O283–H285"], "formed": ["Si203–O283", "Si216–H285"]}, "barrier_eV": {"HSE06": 1.91, "HISS": 1.96, "r²SCAN": 1.89, "r²SCAN+rVV10": 1.88, "RPBE": 2.25}, "reverse_barrier_eV": {"HSE06": 3.08, "HISS": 3.31, "r²SCAN": 3.18, "r²SCAN+rVV10": 3.18, "RPBE": 3.04}, "reaction_energy_eV": {"HSE06": -1.17, "HISS": -1.35, "r²SCAN": -1.29, "r²SCAN+rVV10": -1.3, "RPBE": -0.79}, "eV over the neutral site alone and H₂O in the gas": {"start": {"HSE06": 0.06, "HISS": -0.02, "r²SCAN": -0.1, "r²SCAN+rVV10": -0.29, "RPBE": 0.46}, "top": {"HSE06": 1.97, "HISS": 1.94, "r²SCAN": 1.79, "r²SCAN+rVV10": 1.59, "RPBE": 2.71}, "end": {"HSE06": -1.11, "HISS": -1.37, "r²SCAN": -1.39, "r²SCAN+rVV10": -1.59, "RPBE": -0.33}}, "agreement_of_the_functionals": {"spread_of_the_barrier": "0.37 eV, or 19% of HSE06's barrier", "all_give_the_reaction_energy_one_sign": true}, "paths": {"HSE06": {"distance_along_it_angstrom": [0.0, 2.34, 4.63, 7.15, 11.28, 14.06, 17.28], "uncorrected_energy_eV": [0.0, 0.05, -0.02, 0.02, 1.91, -0.35, -1.17], "lengths_angstrom": {"Si203–Si216": [2.41, 2.42, 2.42, 2.42, 2.98, 3.75, 3.6], "Si203–O283": [3.36, 3.9, 4.05, 3.68, 1.8, 1.62, 1.62], "Si216–H285": [5.12, 4.23, 4.52, 4.37, 1.86, 1.42, 1.45], "O283–H285": [0.96, 0.96, 0.96, 0.96, 1.09, 2.02, 2.26]}}, "r²SCAN": {"distance_along_it_angstrom": [0.0, 2.39, 6.01, 8.7, 13.24, 16.0, 19.84], "uncorrected_energy_eV": [0.0, 0.01, 0.01, 0.0, 1.89, -0.41, -1.29], "lengths_angstrom": {"Si203–Si216": [2.41, 2.42, 2.42, 2.41, 2.92, 3.61, 3.57], "Si203–O283": [3.31, 3.69, 4.45, 3.31, 1.81, 1.62, 1.62], "Si216–H285": [5.05, 3.77, 5.0, 5.02, 1.83, 1.43, 1.45], "O283–H285": [0.96, 0.96, 0.96, 0.96, 1.12, 2.07, 2.27]}}}, "hydrogen's_vibrations_in_r²SCAN": {"moving_atoms_with_all_others_held": ["H285"], "harmonic_modes_per_cm": {"start": [401, 1194, 3670], "top": ["810i", 906, 1795], "end": [805, 1031, 2351]}, "zero_point_energy_to_add_eV": {"barrier": {"H": -0.159, "D": -0.112}, "reverse_barrier": {"H": -0.092, "D": -0.065}, "reaction_energy": {"H": -0.067, "D": -0.047}}}, "rates": {"about": "Estimates as (kT/h) exp(−barrier/kT), with any zero-point term above, and with no entropy or tunnelling. They are for atoms that already lie as at that end, so the supply of a reactant isn't in them. A barrier under 0.15 eV has none, nor has a path with no top between its ends, or an end that is held or that lies over a dip. The isotope ratio is from the harmonic partition functions of the modes above. An error of 0.1 eV is a factor of 18 at 125 °C, and of 6 at 400 °C.", "forward at 125 °C": {"log10_per_second": {"HSE06": -9.2, "HISS": -9.9, "r²SCAN": -9.0, "r²SCAN+rVV10": -8.9, "RPBE": -13.5}, "spread_in_decades": 4.6, "rate_over_that_with_D_for_every_moving_H": 4.5}, "forward at 400 °C": {"log10_per_second": {"HSE06": 0.0, "HISS": -0.3, "r²SCAN": 0.2, "r²SCAN+rVV10": 0.3, "RPBE": -2.5}, "spread_in_decades": 2.8, "rate_over_that_with_D_for_every_moving_H": 2.6}, "reverse at 125 °C": {"log10_per_second": {"HSE06": -24.9, "HISS": -27.8, "r²SCAN": -26.2, "r²SCAN+rVV10": -26.2, "RPBE": -24.4}, "spread_in_decades": 3.4, "rate_over_that_with_D_for_every_moving_H": 2.3}, "reverse at 400 °C": {"log10_per_second": {"HSE06": -9.2, "HISS": -10.9, "r²SCAN": -10.0, "r²SCAN+rVV10": -10.0, "RPBE": -8.9}, "spread_in_decades": 2.0, "rate_over_that_with_D_for_every_moving_H": 1.8}}, "electrons_in_HSE06": {"gap of 4H-SiC, eV": 3.13, "start": {"iao_charges": {"O283": -0.8, "H284": 0.4, "H285": 0.38, "Si203": 1.37, "Si216": 1.4}, "localised orbitals over the valence edge of 4H-SiC": [{"eV": -1.47, "spin": "both", "filling": 1.0, "largest_shares": {"O283": 0.56}}, {"eV": -1.16, "spin": "both", "filling": 1.0, "largest_shares": {"Si203": 0.13, "Si216": 0.12, "O244": 0.07, "O223": 0.05}}]}, "top": {"iao_charges": {"O283": -0.71, "H284": 0.42, "H285": 0.23, "Si203": 1.67, "Si216": 1.21}, "localised orbitals over the valence edge of 4H-SiC": [{"eV": 0.5, "spin": "both", "filling": 1.0, "largest_shares": {"H285": 0.23, "Si216": 0.23, "O283": 0.11, "O260": 0.07}}]}, "end": {"iao_charges": {"O283": -0.84, "H284": 0.41, "H285": -0.18, "Si203": 1.81, "Si216": 1.56}, "localised orbitals over the valence edge of 4H-SiC": [{"eV": -1.82, "spin": "both", "filling": 1.0, "largest_shares": {"H285": 0.15, "O283": 0.11, "O223": 0.09, "O260": 0.03}}]}}, "ends_in_HSE06": {"start": [{"atom": "O283", "bonds_angstrom": {"H284": 0.957, "H285": 0.96}, "bond_angles_degrees": [106.4]}, {"atom": "H284", "bonds_angstrom": {"O283": 0.957}}, {"atom": "H285", "bonds_angstrom": {"O283": 0.96}}, {"atom": "Si203", "bonds_angstrom": {"O276": 1.629, "O247": 1.644, "O244": 1.648, "Si216": 2.411}, "bond_angles_degrees": [94.2, 102.7, 103.8, 113.1, 114.4, 126.7]}, {"atom": "Si216", "bonds_angstrom": {"O223": 1.623, "O269": 1.644, "O260": 1.649, "Si203": 2.411}, "bond_angles_degrees": [101.0, 102.6, 105.1, 109.4, 110.8, 127.2]}], "end": [{"atom": "O283", "bonds_angstrom": {"H284": 0.959, "Si203": 1.618}, "bond_angles_degrees": [115.1]}, {"atom": "H284", "bonds_angstrom": {"O283": 0.959}}, {"atom": "H285", "bonds_angstrom": {"Si216": 1.451}}, {"atom": "Si203", "bonds_angstrom": {"O244": 1.613, "O283": 1.618, "O276": 1.631, "O247": 1.637}, "bond_angles_degrees": [103.4, 104.5, 106.7, 108.0, 116.7, 118.1]}, {"atom": "Si216", "bonds_angstrom": {"H285": 1.451, "O223": 1.633, "O260": 1.648, "O269": 1.654}, "bond_angles_degrees": [100.7, 104.0, 105.9, 108.1, 118.7, 120.4]}]}, "near_atoms_in_HSE06_angstrom": {"start": {"H285": [-2.45, 2.25, 1.36], "O283": [-2.19, 1.73, 0.59], "H284": [-2.78, 0.98, 0.57], "Si216": [0.76, -1.39, -0.27], "Si203": [-0.77, -0.25, -1.73], "O260": [1.68, -0.73, 0.93], "O261": [0.41, 1.68, 1.87], "O276": [-2.31, -0.22, -1.2], "O223": [-0.19, -2.57, 0.31], "O231": [2.58, 1.65, 0.38], "O242": [-0.79, -0.66, 2.77], "O244": [-0.77, -1.44, -2.87], "O247": [-0.59, 1.26, -2.37], "O269": [1.9, -2.04, -1.27], "Si212": [3.06, 0.14, 0.76], "Si208": [1.7, 2.55, 1.4], "O268": [-0.59, 3.56, -1.09], "Si207": [-1.2, 2.77, -2.33], "Si193": [3.32, -1.43, -1.74], "Si192": [-0.97, -3.94, -0.09], "Si200": [-1.0, -3.05, -3.0], "O281": [3.0, -0.54, -3.07], "O227": [-1.46, -3.74, -1.61], "Si188": [-3.65, -0.22, -2.12], "O271": [-1.05, 1.64, 4.0], "Si202": [0.48, 4.61, -0.53], "O245": [-2.82, 2.86, -2.32], "O224": [-3.29, 0.06, -3.71], "O262": [-2.97, 3.11, 2.96], "H189": [-4.61, 0.75, -1.59], "H182": [-0.9, -0.72, -5.14], "O249": [-4.62, 0.88, 2.93], "Si196": [-4.34, 2.38, 3.49], "Si204": [-2.31, 4.55, 3.5]}, "top, those over 0.1 Å from the start": {"H285": [0.0, 0.0, 0.0], "O283": [-0.46, 0.94, -0.3], "H284": [-1.15, 1.35, 0.25], "Si216": [0.91, -1.62, -0.12], "Si203": [-1.0, 0.0, -1.74], "O260": [1.92, -1.06, 1.11], "O276": [-2.53, 0.07, -1.22], "O223": [-0.01, -2.86, 0.41], "O231": [2.52, 1.44, 0.42], "O244": [-0.89, -1.35, -2.66], "O247": [-0.77, 1.27, -2.76], "O269": [1.99, -2.19, -1.22], "Si212": [3.14, -0.01, 0.81], "Si208": [1.72, 2.44, 1.4], "O268": [-0.56, 3.4, -1.18], "Si207": [-1.24, 2.81, -2.5], "Si192": [-0.94, -4.08, -0.07], "Si200": [-1.02, -2.96, -2.91], "Si188": [-3.83, -0.15, -2.16], "Si202": [0.48, 4.47, -0.58], "H189": [-4.9, 0.75, -1.73]}, "end, those over 0.1 Å from the start": {"H285": [-0.19, -1.29, -0.09], "O283": [0.67, 0.26, -1.49], "H284": [0.89, 1.18, -1.33], "Si216": [1.04, -2.03, 0.1], "Si203": [-0.72, 0.0, -2.28], "O260": [1.98, -1.21, 1.17], "O261": [0.31, 1.6, 1.87], "O276": [-2.08, 0.02, -1.39], "O223": [0.45, -3.51, 0.49], "O231": [2.44, 1.37, 0.44], "O244": [-0.63, -1.44, -2.99], "O247": [-0.88, 1.32, -3.25], "O269": [2.03, -2.27, -1.2], "Si212": [3.11, -0.06, 0.85], "Si208": [1.65, 2.39, 1.41], "O268": [-0.28, 2.99, -1.36], "Si207": [-1.24, 2.78, -2.65], "Si192": [-0.88, -4.28, -0.08], "Si200": [-0.87, -3.05, -2.9], "O281": [3.01, -0.63, -3.04], "O227": [-1.36, -3.5, -1.42], "Si188": [-3.55, -0.15, -2.09], "Si202": [0.46, 4.28, -0.7], "O245": [-2.8, 2.97, -2.29], "H189": [-4.49, 0.82, -1.54]}}, "other_routes_in_r²SCAN": ["Its top lies 0.09 eV under the given one's, and in it Si203–O283 also forms, Si216–H285 also forms, Si216–O283 doesn't change as named and Si203–H285 doesn't change as named."], "run_times": ["r²SCAN relaxation in our DFT code (282 atoms): 48 s on 16 vCPUs (AMD EPYC).", "r²SCAN single point with a search for lower states in our DFT code, 5 runs (281 to 284 atoms): 100 to 264 s each on 16 vCPUs (AMD EPYC, AMD EPYC 9755, Intel Xeon).", "sketches of the reaction's routes from a model of springs: 4 s on 2 vCPUs (AMD EPYC).", "searches for saddles and their ends with a learned potential, and not DFT (284 atoms): 209 s on one shared H100.", "r²SCAN single point in our DFT code, 4 runs (284 atoms): 43 to 117 s each on 16 vCPUs (AMD EPYC, Intel Xeon).", "r²SCAN relaxation of a reaction's end in our DFT code, 9 runs (281 to 284 atoms): 56 to 187 s each on 16 vCPUs (AMD EPYC, Intel Xeon, Intel Xeon 6975P-C).", "r²SCAN elastic band in our DFT code, 2 runs (284 atoms): 2,585 to 2,649 s each on 16 vCPUs (AMD EPYC, Intel Xeon).", "HSE06 relaxation in our DFT code (282 atoms): 221 s on 16 vCPUs (AMD EPYC).", "HSE06 single point with a search for lower states in our DFT code (282 atoms): 29 s on one H200.", "HSE06 relaxation of a reaction's end in our DFT code, 3 runs (281 to 284 atoms): 314 to 521 s each on 16 vCPUs (AMD EPYC 9755, Intel Xeon, Intel Xeon Platinum 8488C).", "HSE06 elastic band in our DFT code (284 atoms): 4,045 s on 32 vCPUs (AMD EPYC).", "HSE06 single point with a search for lower states in our DFT code, 4 runs (281 to 284 atoms): 463 to 929 s each on 32 vCPUs (AMD EPYC, Intel Xeon).", "HISS single point with a search for lower states in our DFT code, 4 runs (281 to 284 atoms): 508 to 1,183 s each on 32 vCPUs (AMD EPYC, Intel Xeon).", "HISS single point with a search for lower states in our DFT code (282 atoms): 53 s on one H200.", "RPBE single point with a search for lower states in our DFT code, 5 runs (281 to 284 atoms): 64 to 149 s each on 16 vCPUs (AMD EPYC, AMD EPYC 9755, Intel Xeon 6975P-C).", "r²SCAN+rVV10 single point with a search for lower states in our DFT code, 5 runs (281 to 284 atoms): 80 to 239 s each on 16 vCPUs (AMD EPYC, Intel Xeon, Intel Xeon Platinum 8375C).", "r²SCAN displacements of hydrogen in our DFT code, 3 runs (284 atoms): 146 to 223 s each on 16 vCPUs (AMD EPYC, AMD EPYC 9755)."]}